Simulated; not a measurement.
{"formula": "Ti3VS8", "space_group": "R-3m", "property": "orbital make-up of the electronic states", "method": {"name": "r²SCAN+rVV10, with Löwdin's projections of the states", "program": "our DFT code", "known_error": "In our tests on 61 crystals, our DFT code and VASP agreed within 0.05 eV on a centre and 1 point on a share nine times in ten, but another choice of orbitals often changes a share by 10 to 60% of itself, and typically moves a centre by 0.1 eV, or by 0.3 for an early metal's d and 0.7 for a metal's p."}, "notes": ["Our DFT code projects the states on free atoms' orbitals, made orthogonal by Löwdin's method, and our own script averages over energy, so counts and shares are approximate.", "A shell's centre is the mean energy of the middle 80% of its filled states, over all its element's atoms, and its marks are the means around their 10% and 90% points. Its count includes its share of the bonds, so a formally empty shell has one too.", "Energies are from the Fermi level, and states are counted down to −17 eV. A shell may have gaps between its marks, so its centre is a mean and needn't be a level. Weight in a distant band can pull a mark far out, and the centre too.", "Densities of states are of both spins, and are converged to about 5%, except beside narrow peaks and in dips. Those at the Fermi level are averaged over about 0.1 eV, so beside a steep edge they take in its tail.", "The rest of the states lies in shells that aren't named, such as most elements' outer s, or in no orbital, as between the atoms. Most metals' empty p shells aren't projected on, so their neighbours' counts and shares take in part of that weight.", "The remaining notes are on the crystal's structure and ground state.", "Without a U, r²SCAN+rVV10 can turn an insulating sulfide or selenide with moments into a metal, as r²SCAN did GaV₄S₈ in our tests, though most such metals had no gap in HSE06 either.", "r²SCAN+rVV10 can give a metal moments that are too large, or that the real one lacks, and can choose the wrong order."], "caution": "The crystal's structure or ground state is in some doubt; see the notes after the results.", "values": {"filled_shells": {"Ti 3d": {"electrons_per_atom": 2.6, "centre_eV": null, "lower_mark_eV": null, "upper_mark_eV": -1.5}, "V 3d": {"electrons_per_atom": 3.6, "centre_eV": -2.75, "lower_mark_eV": null, "upper_mark_eV": -0.3}, "S 3p": {"electrons_per_atom": 4.5, "centre_eV": -3.03, "lower_mark_eV": -4.8, "upper_mark_eV": -1.3}}, "states_at_the_fermi_level_per_eV_per_atom": 0.29, "mean_states_per_eV_per_atom_in_ranges_from_the_fermi_level": {"−1.5 to 0 eV": 0.39, "−0.3 to 0 eV": 0.27, "0 to 0.3 eV": 0.33, "0 to 1.5 eV": 0.56}, "shares_at_the_fermi_level_percent": {"S 3p": 41, "V 3d": 39, "Ti 3d": 16, "the rest": 3}, "states_at_the_fermi_level_per_eV_per_atom_of_its_element": {"Ti 3d": 0.19, "V 3d": 1.38, "S 3p": 0.18}}, "structure": {"cell": {"a": 6.733, "c": 17.822}, "sites": [["Ti", "9d", 0.5, 0, 0.5], ["V", "3b", 0, 0, 0.5], ["S", "6c", 0, 0, 0.2468], ["S", "18h", 0.1645, 0.8355, 0.5793]], "relaxed_in": "r²SCAN+rVV10", "starting_structure": "a calculated one from the Alexandria database"}, "ground_state": {"method": "r²SCAN+rVV10", "program": "our DFT code", "energy_above_hull_meV_per_atom": 36, "magnetic_order": "antiferromagnetic", "kind_of_order_is_decided_in_this_method": false}, "notes_on_the_results": {"notes": ["Part of Ti 3d lies far down, among the s bands, which pull its lower mark down to −8.3 eV, and can pull its centre too, which comes out at −3.28 eV, so neither is given as a value.", "Part of V 3d lies far down, among the s bands, which pull its lower mark down to −6.3 eV, so that isn't given as a value.", "Within 1.5 eV of the Fermi level the density of states, per eV and atom and averaged over about 0.1 eV, is highest (0.92) at the lower end of that range. Within 1.5 eV of the Fermi level it is lowest (0.17) at −0.45 eV.", "The remaining notes are on the crystal's structure and ground state.", "The crystal's relaxation began in space group C2/m with 12 atoms in the primitive cell, and ended within 0.03 Å of the higher symmetry of space group R-3m.", "The magnetic order is undecided, since the lowest states are too close to rank with confidence."]}, "run_times": {"this_property": ["Our DFT code, r²SCAN+rVV10 single point with density of states (24 atoms, 6×6×6 k-mesh, 12×12×12 k-mesh for the density of states, spin-polarised): 3.9 min on 16 vCPUs (AMD EPYC)."]}}